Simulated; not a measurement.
{"formula": "Ta4Co5Sb5", "space_group": "I-4", "property": "Mössbauer parameters", "of": {"nucleus": "121Sb"}, "method": {"name": "r²SCAN", "program": "dft", "known_error": "In our tests its isomer shifts missed 16 measured ones by 0.5 mm/s on average, and its quadrupole couplings missed 83 measured ones of various elements, three of them Sb's, by 10% in the median."}, "notes": ["The parameters are for atoms at rest. Velocities are for the γ ray of 37.13 keV. The coupling is eQVzz, for the ground level's tabulated quadrupole moment Q of −543 mb (Stone, IAEA, INDC(NDS)-0833, 2021). A site's number counts its element's sites in the structure's order.", "The isomer shift is against InSb, from the density at the nucleus by a straight line that is fitted to the measured shifts of 16 sites. In our tests that line put InSb itself at +0.47 mm/s, and not at zero. How well it ranks similar crystals hasn't been tested.", "Spin–orbit coupling is left out, which can move the gradients at and beside Ta and Sb. In our tests it moved some heavy elements' by next to nothing, and Bi's in Bi₂Se₃ by over half.", "Where the asymmetry is near 1, the signs and Vzz's axis say little.", "The remaining notes are on the crystal's structure and ground state.", "The gap in r²SCAN is typically 20 to 30% too narrow, by our tests."], "values": {"sites": {"Sb1": {"isomer_shift_mm_per_s": 2.61, "quadrupole_coupling_mm_per_s": -2.43, "Vzz_1e21_V_per_m2": 5.55, "asymmetry": 0, "Vzz_axis": "along c"}, "Sb2": {"isomer_shift_mm_per_s": 2.74, "quadrupole_coupling_mm_per_s": 3.5, "Vzz_1e21_V_per_m2": -7.99, "asymmetry": 0.82, "Vzz_axis": "at 82° to its shortest bond (to Co)"}}, "mean_isomer_shift_mm_per_s": 2.72}, "structure": {"cell": {"a": 9.262, "c": 5.913}, "sites": [["Ta", "8g", 0.0965, 0.199, 0.2546], ["Co", "2a", 0, 0, 0], ["Co", "8g", 0.1081, 0.7133, 0.4781], ["Sb", "2c", 0, 0.5, 0.25], ["Sb", "8g", 0.0913, 0.2177, 0.7556]], "relaxed_in": "r²SCAN", "starting_structure": "a calculated one from the Open Quantum Materials Database"}, "ground_state": {"method": "r²SCAN", "program": "dft", "energy_above_hull_meV_per_atom": 0, "magnetic_order": "none"}, "notes_on_the_results": {"notes": ["By Löwdin's projections, Sb1's valence shell holds 1.54 s and 3.69 p electrons, of which the p orbital along the axis of Vzz holds 1.23 electrons, and the two across it 1.23 each on average; Sb2's valence shell holds 1.51 s and 3.64 p electrons, of which the p orbital along the axis of Vzz holds 1.26 electrons, and the two across it 1.19 each on average. These counts move charge from anions to cations, so they compare only between sites with like neighbours, and to about 0.03 electron. In our tests an imbalance of under 0.2 electron followed the gradient poorly. In a few test crystals an s electron was worth about −19 mm/s of shift, and a p electron +1."]}, "run_times": {"this_property": ["r²SCAN single point with electric field gradients (14 atoms, 160 k-points): 37 s on 4 vCPUs (AMD EPYC).", "r²SCAN single point (14 atoms, 160 k-points): 44 s on 4 vCPUs (AMD EPYC).", "Together these used 5.4 vCPU-minutes."]}}